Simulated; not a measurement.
{"formula": "RbPtTeO6", "space_group": "P312", "property": "Bader charges", "method": {"name": "r²SCAN, with Bader's analysis of the density", "program": "our DFT code", "known_error": "In our tests on over 100 crystals, our DFT code's and VASP's mean charges of an element differed by 0.01 e in the median, and by about 0.3 e at most, in perchlorates, where our DFT code's match a calculation with all the electrons."}, "notes": ["Sites are numbered by element in the order of the structure's list, and are given only where an element's atoms differ by 0.05 e or more.", "A range is over the atoms of one site, which the magnetic order or its distortion makes unlike.", "A Bader charge is not an oxidation state: in a salt it's usually smaller, and in an alloy it also counts how the atoms share the space.", "Our own script averages the atoms' charges, and gives any maximum of the density on a bond between two like atoms of a non-metal or metalloid to those atoms.", "Electrons between the atoms, as in an electride, count as an atom's unless the density has a maximum there.", "The values leave out spin–orbit coupling.", "The remaining notes are on the crystal's structure and ground state.", "The ground state's two gaps alone don't show whether spin–orbit coupling has inverted the bands.", "Without a U, r²SCAN can turn an insulating oxide or halide with moments into a metal.", "r²SCAN can give a metal moments that are too large, or that the real one lacks, and can choose the wrong order."], "caution": "The crystal's structure or ground state is in some doubt; see the notes after the results.", "values": {"mean_charges_e": {"Rb": 0.92, "Pt": 1.82, "Te": 3.31, "O": -1.01}, "charges_of_unlike_sites_e": {"O": {"from": -1.03, "to": -0.96}}, "mean_basin_volumes_Å3": {"Rb": 27.2, "Pt": 12.2, "Te": 9.0, "O": 15.4}}, "structure": {"cell": {"a": 5.213, "c": 6.41}, "sites": [["Rb", "1a", 0, 0, 0], ["Pt", "1d", "1/3", "2/3", 0.5], ["Te", "1f", "2/3", "1/3", 0.5], ["O", "6l", 0.3783, 0.0047, 0.6696]], "relaxed_in": "r²SCAN", "starting_structure": "a calculated one from the Alexandria database"}, "ground_state": {"method": "r²SCAN", "program": "our DFT code", "energy_above_hull_meV_per_atom": 40, "magnetic_order": "ferromagnetic", "kind_of_order_is_decided_in_this_method": false}, "notes_on_the_results": {"notes": ["The basins leave out 6% of the cell, where the density is under 0.001 electrons per bohr³.", "The remaining notes are on the crystal's structure and ground state.", "The magnetic order is undecided, since the lowest states are too close to rank with confidence.", "A distortion to a lower symmetry strains the crystal by up to 1.7% and shifts atoms by up to 0.04 Å, which is averaged out in the structure that is given."]}, "run_times": {"this_property": ["Our DFT code, r²SCAN single point with Bader charges (9 atoms, 576 k-points, spin-polarised): 37 s on 16 vCPUs (AMD EPYC)."]}}